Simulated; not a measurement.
{"formula": "Mg2Ag5Sn", "space_group": "I4/mmm", "property": "electric field gradients and quadrupole couplings", "method": {"name": "r²SCAN", "program": "dft", "known_error": "In our tests on 74 crystals, 83 quadrupole couplings of various elements lay typically 10% from the measured ones, and within 25% four times in five, though small ones can be far off."}, "notes": ["The gradients are for atoms at rest. Vzz is the tensor's principal value of largest size. A coupling is the size of eQVzz/h, for the isotope's tabulated quadrupole moment Q (Stone, IAEA, INDC(NDS)-0833, 2021). A site's number counts its element's sites in the structure's order.", "Spin–orbit coupling is left out, which can move the gradients at and beside Sn. In our tests it moved some heavy elements' by next to nothing, and Bi's in Bi₂Se₃ by over half.", "The remaining notes are on the crystal's structure and ground state.", "r²SCAN puts grey tin, the reference for Sn, about 0.1 eV per atom too far below white tin, the metal (against the real difference in Mehl et al., arXiv:2010.07168). So a metal's formation energy can be about 0.1 eV too high for each Sn atom, as our fit to measured intermetallics also finds, with a wide scatter. That changes its energy above the hull only where elemental Sn is a competing phase."], "caution": "Some of these results are doubtful; see the notes after them.", "structure": {"cell": {"a": 6.114, "c": 7.897}, "sites": [["Mg", "4c", 0, 0.5, 0], ["Ag", "2a", 0, 0, 0], ["Ag", "8f", 0.25, 0.25, 0.25], ["Sn", "2b", 0, 0, 0.5]], "relaxed_in": "r²SCAN", "starting_structure": "a calculated one from the Alexandria database"}, "values": {"sites": {"Mg": {"Vzz_1e21_V_per_m2": 0.47, "asymmetry": 0.02, "Vzz_axis": "at right angles to c (towards a neighbouring Sn)", "isotope": "25Mg", "quadrupole_coupling_size_MHz": 2.27, "highest_NQR_line_MHz": 0.68}, "Ag1": {"Vzz_1e21_V_per_m2": null}, "Ag2": {"Vzz_1e21_V_per_m2": 2.5, "asymmetry": 0.86}, "Sn": {"Vzz_1e21_V_per_m2": 6.22, "asymmetry": 0.0}}}, "ground_state": {"method": "r²SCAN", "program": "dft", "energy_above_hull_meV_per_atom": 45, "magnetic_order": "none"}, "notes_on_the_results": {"notes": ["In 10²¹ V/m², Vzz comes out as +0.7 (asymmetry 0.00) at Ag1. That isn't given as a value, since it changes much with the k-points.", "At Mg, a coarser mesh of k-points changes the gradient by 9%.", "Among the atoms of Mg, Vzz lies along 2 different directions.", "At Ag2 and Sn, a coarser mesh of k-points may change the gradient by up to a quarter, or by 0.04 × 10²¹ V/m² where it is small.", "Where the asymmetry is near 1, Vzz's sign and axis say little.", "The remaining notes are on the crystal's structure and ground state.", "Another structure of this formula, one from Alexandria in space group Pbam, lies 20 meV per atom below the crystal."]}, "run_times": {"this_property": ["r²SCAN single point with electric field gradients (8 atoms, 14×14×14 k-mesh): 11 s on 16 vCPUs (Intel Xeon).", "r²SCAN single point with electric field gradients (8 atoms, 11×11×11 k-mesh): 35 s on 4 vCPUs (Intel Xeon).", "Together these used 5.3 vCPU-minutes."]}}